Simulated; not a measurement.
{"formula": "MgCr2O4", "space_group": "Cmcm", "property": "relaxed structure and ground state", "method": {"name": "BEEF-vdW", "program": "VASP 6.6.1", "in_general": "The crystal is relaxed with density functional theory in VASP, a plane-wave PAW code, using BEEF-vdW, a nonlocal van der Waals functional that was trained on molecules, solids and surfaces, with spin. DFT starts from a learned potential's guess (PET-MAD or PET-OMat) where that lies near the starting structure, and from the starting structure too where the guess goes far. A few collinear magnetic orders are tried wherever a moment survives, and the relaxation keeps the starting symmetry unless such an order lowers it. All this is at 0 K, for perfectly ordered crystals, without zero-point energy, spin–orbit coupling or a Hubbard U. VASP gives the energies, forces and stresses, and our own optimiser moves the atoms and the cell, with the stress corrected for the finite cutoff."}, "values": {"volume_Å3_per_atom": 9.67, "density_g_per_cm3": 4.72, "formation_energy_eV_per_atom": -2.183, "band_gap_eV": 1.25, "least_direct_gap_eV": 1.39, "magnetic_order": "antiferromagnetic", "net_spin_moment_μB_per_formula_unit": 0.0, "largest_atomic_spin_moment_μB": 2.34}, "structure": {"cell": {"a": 2.877, "b": 9.606, "c": 9.795}, "sites": [["Mg", "4c", 0, 0.1132, 0.25], ["Cr", "8f", 0, 0.3678, 0.0716], ["O", "4a", 0, 0, 0], ["O", "4c", 0, 0.4623, 0.25], ["O", "8f", 0, 0.2713, 0.614]], "relaxed_in": "BEEF-vdW", "starting_structure": "a calculated one from the Materials Project", "before_relaxation": {"space_group": "Cmcm", "cell": {"a": 2.926, "b": 9.672, "c": 9.829}, "sites": [["Mg", "4c", 0, 0.1092, 0.25], ["Cr", "8f", 0, 0.3668, 0.0717], ["O", "4a", 0, 0, 0], ["O", "4c", 0, 0.4633, 0.25], ["O", "8f", 0, 0.2703, 0.6136]]}}, "notes_on_the_results": {"notes": ["Relaxed MgCr₂O₄: space group Cmcm, 14 atoms in the primitive cell, 9.67 Å³ per atom, 4.72 g/cm³", "Neighbours: Mg has 8 O (2 at 2.04, 4 at 2.25 and 2 at 2.68 Å). Cr has 6 O (1 at 1.97, 2 at 2.01 and 3 at 2.04 Å) [CrO₆ octahedron, angles 83 to 97°]. O1 has 4 Cr at 2.04 Å and 2 Mg at 2.68 Å. O2 has 2 Cr at 1.97 Å and 2 Mg at 2.04 Å. O3 has 3 Cr (2 at 2.01 and 1 at 2.04 Å) and 2 Mg at 2.25 Å. The shortest Mg–Mg distance is 2.88 Å, Cr–Cr 2.88 Å and Mg–Cr 3.01 Å.", "Formation energy: −2.183 eV per atom, from hcp Mg (space group P6_3/mmc), antiferromagnetic bcc Cr (space group Im-3m) and O₂ molecules.", "Magnetism: antiferromagnetic, with no net moment. Spins are opposed in all of the Cr–Cr pairs at 2.88 Å and in all at 2.90 Å. The pairs that O bridges at over 140° are Cr–O–Cr at 4.09 Å (180°), all parallel. The moments within atomic spheres, whose radii are about 0.4 of each atom's shortest bond and so grow with it, are Cr ±2.34 μB.", "This is the lowest state found from 14 collinear starts. On the structure relaxed from parallel spins, rougher runs with fewer k-points give the states these energies in meV per Cr, by the share of Cr–Cr pairs that are opposed: this order (all at 2.92 Å, all at 2.94 Å, none at 3.48 Å and none at 4.14 Å), −73; all at 2.92 Å, none at 2.94 Å, none at 3.48 Å and all at 4.14 Å, −71; all at 2.92 Å, all at 2.94 Å, all at 3.48 Å and none at 4.14 Å, −68; all at 2.92 Å, none at 2.94 Å, all at 3.48 Å and all at 4.14 Å, −66; parallel, 0. With each relaxed and with the full k-points, this state lies 88 meV per Cr below parallel spins. The list leaves out further states, from −44 up.", "This order strains the crystal by up to 0.2% and shifts atoms by up to 0.01 Å, which is averaged out in the structure above.", "Band gap (BEEF-vdW): 1.25 eV, indirect. The least direct gap is 1.39 eV. That is in the zone of the magnetic cell, which is twice as large as the crystal's primitive cell and folds its bands."]}, "run_times": {"this_calculation": ["VASP, BEEF-vdW single point, 10 runs (14 atoms): from 44 s (80 k-points, light settings) to 4.5 min (180 k-points, spin-polarised) on 16 vCPUs, summing to 27 min.", "VASP, BEEF-vdW single point, 12 runs (28 atoms, spin-polarised): from 2.2 min (48 k-points, light settings) to 9.2 min (90 k-points) on 32 vCPUs, summing to 61 min.", "The learned potential PET-OMat, finite-difference Hessian to precondition DFT's relaxation, 4 runs: from 12 s to 15 s (both of those: 28 atoms) on 4 vCPUs, summing to 56 s.", "VASP, BEEF-vdW relaxation (14 atoms, 80 k-points, spin-polarised, 4 steps): 9.3 min on 16 vCPUs (AMD EPYC).", "VASP, BEEF-vdW relaxation, 3 runs (28 atoms, spin-polarised): from 8.7 min (18 k-points, 5 steps) to 34 min (40 k-points, 5 steps) on 32 vCPUs, summing to 58 min.", "VASP, BEEF-vdW single point with band energies (28 atoms, 90 k-points, bands at 172 k-points, spin-polarised): 28 min on 32 vCPUs (Intel Xeon).", "Together these used 88 vCPU-hours."]}}